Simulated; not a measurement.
{"stack_from_the_bottom_up": "Ir(111) | RhAl(110)", "subject": "The electrical resistance and the adhesion of a clean, sharp join of two conductors, as at the floor of a via in a chip's wiring.", "series": ["Sharp joins with Ir(111) (what changes is the other conductor, and with it the match of the lattices)", "Sharp joins with RhAl(110) (what changes is the other conductor, and with it the match of the lattices)"], "method": {"structure": "Plane-wave PAW r²SCAN in our DFT code, at 0 K, with a smooth cutoff centred on 570 eV and no spin–orbit coupling. The slab has 155 atoms and 98 Å², with vacuum beyond it and a dipole correction. Its crystals share one plane lattice, at which each bulk was relaxed along the normal. Each lead's outer planes keep that bulk's spacing, and the upper ones move as one block. The rest was relaxed with 8 k-points in the plane and 0.2 eV of Gaussian smearing, without spin.", "search": "The learned potentials PET-MAD-XS and PET-MAD proposed forms, in 360 relaxations and short anneals. Those varied each crystal's translation and twin, and the number of each lead's atoms at its face (by whole formula units), which come from or go to its bulk. 2 of 2 independent searches ended within 0.01 J/m² of PET-MAD's lowest. r²SCAN relaxed 3 forms, and the lowest that kept both leads' crystals whole is given. The faces, their terminations and orientation, and the repeat were chosen, and not searched. The interfaces were kept sharp, so mixing and reaction weren't tried.", "resistance": "Landauer transmission at zero bias between two semi-infinite perfect crystals, from plane-wave PAW DFT in our DFT code, in r²SCAN, PBEsol, LAK (the meta-GGA of Lebeda, Aschebrock and Kümmel) and PBEsol+SOC (with spin–orbit coupling), all on one structure. The junction's potential comes from a slab of 310 atoms, with about 15 Å or more of each crystal, k-points that span 38 Å or more, a Gaussian smearing of 0.1 eV and no search for lower electronic states. Each crystal's potential comes from a bulk run of its own. The plane waves fade out smoothly around 570 eV in r²SCAN, 360 eV in PBEsol, 570 eV in LAK and 360 eV in PBEsol+SOC. The conductance per area, G, is averaged over the electrons' energies at 300 K, with the atoms at rest, and is summed over 58 inequivalent k-points in r²SCAN, on a fixed mesh of 14×8. With G₁ and G₂ the perfect crystals' ballistic conductances, the specific resistance is 1/G − (1/G₁ + 1/G₂)/2, a formula that takes the arriving electrons' directions to be randomised. 1 fΩ m² is 10⁻¹⁵ Ω m².", "adhesion": "The work of adhesion parts two materials. A bare lead is left with a perfect, pure face, for which any atoms come from or go to its bulk. Each half keeps the stack's plane lattice, and was shaken and relaxed by r²SCAN, with no search for reconstructions. The energies are single points with 18 k-points and 0.15 eV of smearing, extrapolated to none, each with a search for lower electronic states, which tries other magnetic orders in r²SCAN only. PBEsol and RPBE use r²SCAN's structures, scaled evenly to their own mean volume of the two leads."}, "checks_and_errors": {"resistance": "This method missed its lab check. On sharp joins of 27 pairs of elemental metals, the main method differed from the resistances measured in cold, mostly sputtered multilayers by a factor of 1.8 on average, with 16 too high, and several off by over threefold. A magnet counted by a quarter of the sum of its two spins' resistances. Without the 4 pairs that mix most in those samples the mean factor was 1.6. Where two pairs' measurements differ by over 75%, it ordered them rightly 83% of the time. Through a layer of h-BN it was many orders of magnitude under the one measurement, whose transferred sheet may not have been in clean contact. We found no usable measurement for a conducting liner, a residue or a compound's join. As a second code, SIESTA with TBtrans repeated 88 of our smaller junctions in PBEsol, on the same structures and by the same formula. Of those, 53 had a liner or residue, and 81 were drawn at random. It gave no result on 2 more. It hadn't finished 2 more. Our DFT code's whole resistance differed from SIESTA's by a median 1.9%, and by at most 17%.", "adhesion": "Works of adhesion missed our lab check, on 12 similar pairs, nearly all with Cu. Clean cells at 0 K differed from the measurements, most of which were made hot, by 99% of their size on average (10 too high).", "our_tests_of_these_stacks": "In 12 stacks, longer leads with refined k-points moved the resistance by under 4%, but by 9% through graphene. In eight, denser k-points moved the work by under 1%. Relaxing 4 Å more of each lead moved the work by up to 3%, and the resistance by up to 4% in six joins and by 5, 9 and 21% through three crystalline films. In 12 joins drawn at random, a search of twice the effort from another seed found a form over 0.01 J/m² lower once, by 0.02 J/m². Another orientation can change both values far more. ", "limits": "A real join is often rough, mixed or contaminated. A small repeat has no widely spaced misfit dislocations, and fixes the crystals' orientation and strain."}, "layers_in_r²SCAN": {"lower Ir": {"crystal": "fcc", "surface_cells": 15, "principal_strains_in_the_plane_percent": [1.6, 0.6], "strain_along_the_normal_percent": -0.6}, "upper RhAl": {"crystal": "CsCl type", "surface_cells": 8, "principal_strains_in_the_plane_percent": [-0.6, -1.6], "strain_along_the_normal_percent": 0.8, "least_angle_between_its_closest_rows_and_those_of_the_crystal_below_deg": 0}, "atoms_added_to_the_lower_and_the_upper_lead's_perfect_face": [0, 0]}, "resistance": {"by_method": {"r²SCAN": {"specific_resistance_fOhm_m2": 2.39, "conductance_per_fOhm_m2": 0.2608, "perfect_crystal's_ballistic_conductance_per_fOhm_m2": {"lower Ir": 1.86, "upper RhAl": 0.425}, "percent_of_channels_reflected": {"lower Ir": 86.0, "upper RhAl": 38.6}, "percent_that_must_reflect_for_want_of_a_channel_at_the_same_wavevector_of_this_cell": {"lower Ir": 77.0, "upper RhAl": 0.0}, "change_in_the_resistance_on_every_other_k_point_percent": 3.0}, "PBEsol": {"specific_resistance_fOhm_m2": 2.31, "conductance_per_fOhm_m2": 0.2686, "perfect_crystal's_ballistic_conductance_per_fOhm_m2": {"lower Ir": 1.88, "upper RhAl": 0.435}, "percent_of_channels_reflected": {"lower Ir": 85.7, "upper RhAl": 38.2}, "percent_that_must_reflect_for_want_of_a_channel_at_the_same_wavevector_of_this_cell": {"lower Ir": 77.0, "upper RhAl": 0.0}, "change_in_the_resistance_on_every_other_k_point_percent": 2.0}, "LAK": {"specific_resistance_fOhm_m2": 2.55, "conductance_per_fOhm_m2": 0.2469, "perfect_crystal's_ballistic_conductance_per_fOhm_m2": {"lower Ir": 1.82, "upper RhAl": 0.408}, "percent_of_channels_reflected": {"lower Ir": 86.5, "upper RhAl": 39.5}, "percent_that_must_reflect_for_want_of_a_channel_at_the_same_wavevector_of_this_cell": {"lower Ir": 78.0, "upper RhAl": 0.0}, "change_in_the_resistance_on_every_other_k_point_percent": 5.4}, "PBEsol+SOC": {"specific_resistance_fOhm_m2": 2.35, "conductance_per_fOhm_m2": 0.2639, "perfect_crystal's_ballistic_conductance_per_fOhm_m2": {"lower Ir": 1.78, "upper RhAl": 0.432}, "percent_of_channels_reflected": {"lower Ir": 85.2, "upper RhAl": 38.9}, "percent_that_must_reflect_for_want_of_a_channel_at_the_same_wavevector_of_this_cell": {"lower Ir": 76.0, "upper RhAl": 0.0}, "change_in_the_resistance_on_every_other_k_point_percent": -0.4}}, "range_across_methods_as_percent_of_their_mean": 10.2, "what_it_adds_to_a_via_of_10_by_10_nm_in_r²SCAN_ohm": 23.9, "specific_resistance_if_the_join_scattered_every_electron_at_random_from_r²SCAN's_leads_fOhm_m2": 1.45}, "adhesion": {"lower Ir | upper RhAl": {"work_of_adhesion_J_m2": {"r²SCAN": 4.04, "PBEsol": 4.26, "RPBE": 3.32}, "work_functions_of_the_parted_faces_in_r²SCAN_eV": {"lower half": 5.54, "upper half": 4.94}}}, "with_copper_for_comparison": {"Cu(111) | Ir(111)": {"specific_resistance_fOhm_m2": {"r²SCAN": 0.486, "PBEsol": 0.488, "LAK": 0.503, "PBEsol+SOC": 0.496}, "work_of_adhesion_J_m2": {"r²SCAN": 3.39, "PBEsol": 3.57, "RPBE": 2.62}}}, "bonds_and_charges_in_r²SCAN": {"lower Ir | upper RhAl": {"spacing_of_the_two_first_layers_A": 2.25, "their_ranges_of_heights_A": [0.19, 0.2], "pairs_of_the_two_materials": {"Ir-Al": {"shortest_A": 2.54, "within_3.14_A": {"per_nm2": 22.4, "mean_A": 2.69}}, "Ir-Rh": {"shortest_A": 2.68, "within_3.4_A": {"per_nm2": 24.4, "mean_A": 2.85}}}, "atoms_at_the_interface": {"lower Ir": {"Ir": {"atoms": 15, "mean_bader_charge_e": -0.4}}, "upper RhAl": {"Rh": {"atoms": 8, "mean_bader_charge_e": -1.64}, "Al": {"atoms": 8, "mean_bader_charge_e": 2.16}}}}, "the leads' deeper relaxed planes": {"lower Ir": {"Ir": {"atoms": 30, "mean_bader_charge_e": 0.01}}, "upper RhAl": {"Rh": {"atoms": 16, "mean_bader_charge_e": -2.08}, "Al": {"atoms": 16, "mean_bader_charge_e": 2.18}}}, "net_bader_charge_e_per_nm2": {"lower Ir": -5.8, "upper RhAl": 5.8}}, "structure": {"about": "The relaxed slab. Its first 30 atoms and its next 32 are perfect crystal, which the lower and the upper lead continue.", "cell_A": [[7.2446, 0.0, 0.0], [2.5005, 13.5532, 0.0], [0.0, 0.0, 33.0]], "atoms_A": [["Ir", 4.103, 4.835, 8.707], ["Ir", 6.685, 5.738, 8.707], ["Ir", 2.022, 6.642, 8.707], ["Ir", 4.604, 7.545, 8.707], ["Ir", 7.185, 8.449, 8.707], ["Ir", 2.522, 9.352, 8.707], ["Ir", 5.104, 10.256, 8.707], ["Ir", 7.685, 11.159, 8.707], ["Ir", 3.022, 12.063, 8.707], ["Ir", 5.604, 12.967, 8.707], ["Ir", 5.685, 0.317, 8.707], ["Ir", 1.022, 1.22, 8.707], ["Ir", 3.603, 2.124, 8.707], ["Ir", 6.185, 3.028, 8.707], ["Ir", 1.522, 3.931, 8.707], ["Ir", 5.129, 6.043, 6.5], ["Ir", 7.711, 6.947, 6.5], ["Ir", 3.048, 7.85, 6.5], ["Ir", 5.629, 8.754, 6.5], ["Ir", 8.211, 9.657, 6.5], ["Ir", 3.548, 10.561, 6.5], ["Ir", 6.129, 11.465, 6.5], ["Ir", 8.711, 12.368, 6.5], ["Ir", 4.048, 13.272, 6.5], ["Ir", 4.129, 0.622, 6.5], ["Ir", 6.711, 1.526, 6.5], ["Ir", 2.048, 2.429, 6.5], ["Ir", 4.629, 3.333, 6.5], ["Ir", 7.211, 4.236, 6.5], ["Ir", 2.548, 5.14, 6.5], ["Rh", 4.619, 10.086, 23.92], ["Rh", 7.055, 13.474, 23.92], ["Rh", 6.991, 3.309, 23.92], ["Rh", 2.183, 6.697, 23.92], ["Rh", 7.023, 8.391, 23.92], ["Rh", 2.215, 11.78, 23.92], ["Rh", 2.15, 1.615, 23.92], ["Rh", 4.587, 5.003, 23.92], ["Al", 7.039, 10.933, 23.92], ["Al", 6.975, 0.768, 23.92], ["Al", 2.167, 4.156, 23.92], ["Al", 4.603, 7.544, 23.92], ["Al", 2.199, 9.238, 23.92], ["Al", 4.635, 12.627, 23.92], ["Al", 4.571, 2.462, 23.92], ["Al", 7.007, 5.85, 23.92], ["Rh", 5.837, 11.78, 26.043], ["Rh", 5.773, 1.615, 26.043], ["Rh", 0.964, 5.003, 26.043], ["Rh", 3.401, 8.391, 26.043], ["Rh", 8.241, 10.086, 26.043], ["Rh", 3.433, 13.474, 26.043], ["Rh", 3.369, 3.309, 26.043], ["Rh", 5.805, 6.697, 26.043], ["Al", 8.257, 12.627, 26.043], ["Al", 0.948, 2.462, 26.043], ["Al", 3.385, 5.85, 26.043], ["Al", 5.821, 9.238, 26.043], ["Al", 3.417, 10.933, 26.043], ["Al", 3.353, 0.768, 26.043], ["Al", 5.789, 4.156, 26.043], ["Al", 8.225, 7.544, 26.043], ["Ir", 1.028, 1.209, 15.252], ["Ir", 3.609, 2.118, 15.262], ["Ir", 6.211, 2.988, 15.283], ["Ir", 1.54, 3.896, 15.291], ["Ir", 4.133, 4.787, 15.346], ["Ir", 6.7, 5.692, 15.298], ["Ir", 2.056, 6.638, 15.444], ["Ir", 4.607, 7.531, 15.291], ["Ir", 7.181, 8.479, 15.438], ["Ir", 2.498, 9.38, 15.293], ["Ir", 5.079, 10.322, 15.344], ["Ir", 7.644, 11.188, 15.286], ["Ir", 2.987, 12.123, 15.282], ["Ir", 5.578, 12.981, 15.261], ["Ir", 5.664, 0.347, 15.251], ["Ir", 2.066, 2.419, 13.098], ["Ir", 4.657, 3.318, 13.078], ["Ir", 7.235, 4.222, 13.115], ["Ir", 2.563, 5.132, 13.112], ["Ir", 5.142, 6.029, 13.138], ["Ir", 7.714, 6.933, 13.139], ["Ir", 3.046, 7.837, 13.146], ["Ir", 5.621, 8.739, 13.14], ["Ir", 8.203, 9.64, 13.126], ["Ir", 3.533, 10.55, 13.12], ["Ir", 6.13, 11.45, 13.086], ["Ir", 8.699, 12.353, 13.097], ["Ir", 4.058, 13.256, 13.062], ["Ir", 4.13, 0.608, 13.088], ["Ir", 6.734, 1.507, 13.06], ["Ir", 3.087, 3.635, 10.894], ["Ir", 5.665, 4.539, 10.901], ["Ir", 1.007, 5.442, 10.902], ["Ir", 3.576, 6.345, 10.911], ["Ir", 6.166, 7.243, 10.906], ["Ir", 8.731, 8.144, 10.914], ["Ir", 4.077, 9.043, 10.902], ["Ir", 6.647, 9.943, 10.905], ["Ir", 9.234, 10.842, 10.892], ["Ir", 4.567, 11.749, 10.889], ["Ir", 7.155, 12.65, 10.882], ["Ir", 7.235, 0.005, 10.88], ["Ir", 2.581, 0.91, 10.88], ["Ir", 5.162, 1.82, 10.883], ["Ir", 0.504, 2.725, 10.888], ["Rh", 0.974, 5.086, 17.628], ["Rh", 3.385, 8.345, 17.648], ["Rh", 5.853, 11.725, 17.625], ["Rh", 5.752, 1.639, 17.618], ["Rh", 3.347, 3.37, 17.614], ["Rh", 5.837, 6.755, 17.644], ["Rh", 8.24, 10.011, 17.639], ["Rh", 3.435, 13.458, 17.624], ["Al", 3.41, 5.871, 17.527], ["Al", 5.802, 9.219, 17.512], ["Al", 8.288, 12.585, 17.445], ["Al", 0.916, 2.501, 17.461], ["Al", 5.776, 4.212, 17.466], ["Al", 8.229, 7.546, 17.575], ["Al", 3.431, 10.877, 17.445], ["Al", 3.35, 0.766, 17.467], ["Rh", 2.186, 6.698, 19.753], ["Rh", 4.622, 10.077, 19.706], ["Rh", 7.06, 13.468, 19.668], ["Rh", 6.981, 3.322, 19.679], ["Rh", 4.586, 5.013, 19.708], ["Rh", 7.023, 8.392, 19.753], ["Rh", 2.224, 11.768, 19.677], ["Rh", 2.143, 1.621, 19.669], ["Al", 4.605, 7.545, 19.711], ["Al", 7.053, 10.93, 19.678], ["Al", 6.971, 0.769, 19.641], ["Al", 2.153, 4.16, 19.676], ["Al", 7.005, 5.852, 19.704], ["Al", 2.205, 9.238, 19.705], ["Al", 4.646, 12.623, 19.651], ["Al", 4.555, 2.468, 19.65], ["Rh", 3.403, 8.396, 21.825], ["Rh", 5.837, 11.783, 21.802], ["Rh", 5.772, 1.614, 21.793], ["Rh", 0.963, 4.996, 21.818], ["Rh", 5.804, 6.694, 21.825], ["Rh", 8.243, 10.093, 21.818], ["Rh", 3.433, 13.475, 21.793], ["Rh", 3.368, 3.305, 21.802], ["Al", 5.818, 9.244, 21.818], ["Al", 8.259, 12.63, 21.787], ["Al", 0.946, 2.459, 21.788], ["Al", 3.387, 5.845, 21.819], ["Al", 8.225, 7.545, 21.826], ["Al", 3.417, 10.938, 21.801], ["Al", 3.353, 0.767, 21.782], ["Al", 5.789, 4.151, 21.803]]}, "run_times": ["r²SCAN relaxation of a bulk crystal, in our DFT code (1 atoms): 6 s on 8 vCPUs (AMD EPYC).", "r²SCAN relaxation of a bulk crystal, in our DFT code (2 atoms): 7 s on 16 vCPUs (AMD EPYC).", "r²SCAN relaxation of the bulk crystals on their common plane lattice, in our DFT code (2 atoms): 101 s on 16 vCPUs (Intel Xeon).", "search for the stack's forms with the learned potentials PET-MAD-XS and PET-MAD, 2 runs (155 atoms): 556 to 591 s each on 16 vCPUs (AMD EPYC, Intel Xeon).", "r²SCAN relaxation of the stack, in our DFT code, 3 runs (154 to 155 atoms): 479 to 1,227 s each on 32 vCPUs (AMD EPYC, Intel Xeon).", "r²SCAN single point of a strained bulk crystal, in our DFT code (1 atoms): 58 s on 16 vCPUs (AMD EPYC).", "r²SCAN single point, in our DFT code (155 atoms): 4,893 s on 32 vCPUs (AMD EPYC 9755).", "r²SCAN relaxation of one of the parted halves, in our DFT code, 2 runs (75 to 80 atoms): 107 to 231 s each on 16 vCPUs (AMD EPYC, Intel Xeon).", "r²SCAN single point, in our DFT code, 2 runs (75 to 80 atoms): 1,292 to 8,698 s each on 16 vCPUs (Intel Xeon).", "PBEsol relaxation of a bulk crystal, in our DFT code (1 atoms): 5 s on 8 vCPUs (AMD EPYC).", "PBEsol relaxation of a bulk crystal, in our DFT code (2 atoms): 17 s on 16 vCPUs (Intel Xeon).", "PBEsol single point, in our DFT code, 2 runs (75 to 80 atoms): 728 to 1,472 s each on 16 vCPUs (Intel Xeon).", "RPBE relaxation of a bulk crystal, in our DFT code (1 atoms): 5 s on 8 vCPUs (AMD EPYC).", "RPBE relaxation of a bulk crystal, in our DFT code (2 atoms): 37 s on 16 vCPUs (Intel Xeon).", "RPBE single point, in our DFT code, 2 runs (75 to 80 atoms): 271 to 1,822 s each on 16 vCPUs (AMD EPYC, Intel Xeon).", "PBEsol single point, in our DFT code (155 atoms): 41 s on one H100.", "RPBE single point, in our DFT code (155 atoms): 50 s on one H100.", "r²SCAN transmission in our DFT code (310 atoms): 242 s on one H100.", "PBEsol transmission in our DFT code (310 atoms): 146 s on one H100.", "LAK transmission in our DFT code (310 atoms): 251 s on one H100.", "PBEsol+SOC transmission in our DFT code (310 atoms): 1,061 s on one H100."]}